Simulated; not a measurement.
{"formula": "Ti6GeTe2", "space_group": "P-62m", "property": "electric field gradients and quadrupole couplings", "method": {"name": "r²SCAN", "program": "dft", "known_error": "In our tests on 74 crystals, none a known magnet or with a U, 83 quadrupole couplings lay typically 10% from the measured ones, but small ones can be far off, and in four salts with nearly degenerate d orbitals Fe's Mössbauer splittings were mostly 1.6 to 3 times too large."}, "notes": ["The gradients are for atoms at rest. Vzz is the tensor's principal value of largest size. A coupling is the size of eQVzz/h, for the isotope's tabulated quadrupole moment Q (Stone, IAEA, INDC(NDS)-0833, 2021). A site's number counts its element's sites in the structure's order.", "Spin–orbit coupling is left out, which can move the gradients at and beside Te. In our tests it moved some heavy elements' by next to nothing, and Bi's in Bi₂Se₃ by over half.", "The gradients are those of the magnetic state, whose order, uneven filling of the orbitals or slight distortion can give a site a gradient or an asymmetry that the structure's symmetry forbids. Where it makes a site's atoms differ, the largest is given. An NQR line leaves out the hyperfine field of that order, which would split it.", "The remaining notes are on the crystal's structure and ground state.", "r²SCAN can give a metal moments that are too large, or that the real one lacks, and can choose the wrong order."], "caution": "Some of these results are doubtful; see the notes after them.", "values": {"sites": {"Ti1": {"Vzz_1e21_V_per_m2": -3.99, "asymmetry": 0.81, "Vzz_axis": "at right angles to c (towards a neighbouring Ge)", "isotope": "49Ti", "quadrupole_coupling_size_MHz": 23.8, "highest_NQR_line_MHz": 4.75}, "Ti2": {"Vzz_1e21_V_per_m2": 0.74, "asymmetry": 0.91, "Vzz_axis": "along c", "isotope": "49Ti", "quadrupole_coupling_size_MHz": 4.45, "highest_NQR_line_MHz": 0.869}, "Ge": {"Vzz_1e21_V_per_m2": -5.73, "asymmetry": 0.0, "isotope": "73Ge", "quadrupole_coupling_size_MHz": 27.2, "highest_NQR_line_MHz": 4.53}, "Te": {"Vzz_1e21_V_per_m2": -1.2, "asymmetry": 0.0}}}, "structure": {"cell": {"a": 7.123, "c": 3.681}, "sites": [["Ti", "3f", 0.3832, 0, 0], ["Ti", "3g", 0.7561, 0, 0.5], ["Ge", "1a", 0, 0, 0], ["Te", "2d", "1/3", "2/3", 0.5]], "relaxed_in": "r²SCAN", "starting_structure": "a guess, made by putting other elements into another crystal's structure, and relaxing or resizing it with learned potentials"}, "ground_state": {"method": "r²SCAN", "program": "dft", "energy_above_hull_meV_per_atom": 52, "magnetic_order": "ferromagnetic"}, "notes_on_the_results": {"notes": ["At Ge and Te, a coarser mesh of k-points may change the gradient by up to a quarter, or by 0.04 × 10²¹ V/m² where it is small.", "Where the asymmetry is near 1, Vzz's sign and axis say little."]}, "run_times": {"this_property": ["r²SCAN single point with electric field gradients, 2 runs (9 atoms, spin-polarised): 45 s (1,377 k-points) and 2.2 min (3,168 k-points) on 16 vCPUs (AMD EPYC)."]}}